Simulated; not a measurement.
{"film": "organosilicate glass (SiCOH) with one methyl group to three Si", "gas": "He", "method": "Plane-wave PAW DFT in VASP 6.6.1, at Γ, in fixed periodic cells with one neutral molecule or atom of the gas. The learned potential PET-MAD-S 1.6, with D3, proposed the sites and paths, and chose the optimiser's steps. Any structure here was then relaxed on r²SCAN+rVV10's own forces, with a cutoff of 400 eV and VASP's standard PAW datasets for most non-metals. Those settings also gave the vibrations, and leave multiple bonds such as N₂'s about 1% too long. Energies are single points at those structures, with more accurate datasets and a cutoff of 600 eV, in r²SCAN+rVV10, rev-vdW-DF2, PBE0-D3(BJ) and r²SCAN. The last lacks long-range dispersion, and any of them may prefer another site or path than the first's. Spin is assumed to be absent. Energies have no zero-point or thermal term, unless they say so.", "cells": "The film is modelled by 5 periodic cells, with no surface, which were chosen from 12 for a low energy and a wide gap. Each was built from chosen groups, with no dangling bond, by Wooten, Winer and Weaire's bond switching on our own rough springs, at a chosen 1.72 g/cm³, so its chemistry is assumed, and a deposited film has more defects. The learned potential PET-MAD-S 1.6 then relaxed each, with or without a brief anneal, and kept whichever of 60 or more local disturbances lowered it, and r²SCAN+rVV10 relaxed it to zero stress. This case tried 5 of them, with their atoms relaxed again in VASP.", "check_against_measurements": "This case has no verdict of its own. r²SCAN+rVV10's medians, with zero-point energy, were compared with measurements by marks that were set beforehand. For He, Ne, H₂, O₂, Ar and N₂ in plain, melt-quenched amorphous SiO₂ they're 0.07 eV from silica glass's heats of solution on average, and five bind too strongly. That passes the mark of 0.1 eV, but is 64% of their mean size, so it shows little more than that they're small. SiO₂ of ordinary density that was built by bond switching does the same.", "known_errors": "These are in r²SCAN+rVV10, with percentages of the values' mean size. A case's cells scatter by 0.12 eV (33%) on average, as a standard deviation, so a median of five is itself rough. In cells of 22 films, nearly all of light elements, eight k-points, relaxing at the final settings, or single points in a second code (our DFT code) each moved the value by at most 0.006 eV (under 2%) on average, as did eight copies of the cell with one molecule, in the learned potential. A harder search from another seed found a site more than 0.05 eV lower in 1 of 30 cells, by 0.38 eV (57% of that one).", "film_alone": {"atoms_in_a_cell": {"Si": 30, "C": 10, "O": 55, "H": 30}, "density_g_per_cm3": 1.81, "median_gap_at_Γ_eV": {"r²SCAN+rVV10": 6.2, "rev-vdW-DF2": 5.37, "PBE0-D3(BJ)": 8.0, "r²SCAN": 6.34}}, "definitions": "A cell's energy of solution is that of moving one molecule or atom from the vacuum to the lowest site found in that cell, and is negative where it binds. The gas has to stay whole, with no new covalent bond, though it may bind to a metal's ion, and H₂O, NH₃, HF and H₂ to any cation. The potential relaxed it from dozens of starts in each cell, and r²SCAN+rVV10 from the lowest few of those. A real film also has rare sites that cells so small lack, which could hold the first of a gas more tightly. The gas's vibrations are harmonic, with the film held. One whose force constant is negative or under 0.05 eV/Å² is listed as soft, and is raised to that wherever it's used. The film's strain energy is that of its atoms as they stand, with the gas taken away, minus the relaxed film's. Two of the film's atoms count as bonded up to 0.33 Å beyond their covalent radii's sum, but not a metal to a metal, Si or Ge, nor two cations that only share an edge. A bond is listed as broken or made only if their distance also changes by more than 0.5 Å.", "cells_with_a_value": 5, "median_energy_of_solution_eV": {"r²SCAN+rVV10": -0.03, "rev-vdW-DF2": -0.05, "PBE0-D3(BJ)": -0.05, "r²SCAN": 0.0}, "methods_with_dispersion_agree": {"on_the_sign": true, "spread_eV": 0.02}, "r²SCAN+rVV10's_median_with_the_gas's_zero-point_energy_eV": -0.02, "by_cell": {"cell 1": {"energy_above_the_free_gas_eV": {"r²SCAN+rVV10": -0.03, "rev-vdW-DF2": -0.04, "PBE0-D3(BJ)": -0.05, "r²SCAN": 0.0}, "r²SCAN+rVV10": {"zero-point_energy_above_the_free_gas's_eV": 0.02, "gas's_wavenumbers_per_cm": ["soft", 80, 100], "nearest_contacts_Å": "He···H 2.88, He···H 2.91, He···H 2.92, He···O 3.05, He···H 3.10, He···O 3.10", "gas's_Bader_charge": -0.01, "from_its_centre_to_the_untouched_film's_nearest_atom_Å": 2.87, "film's_largest_move_Å": "O 0.02", "film's_strain_energy_eV": 0.0, "film's_bonds_changed": "none", "film's_atoms_within_4_Å_of_that_centre": "H 1.06 2.25 -1.46; H -2.45 0.54 -1.48; H 2.82 -0.75 -0.08; O -2.44 1.04 1.51; H 2.47 0.95 1.60; O 0.74 -3.01 -0.03; O -0.30 1.19 2.98; O -1.85 -2.59 0.55; Si 2.11 -2.89 0.85; O 1.70 -2.33 2.31; C 3.27 -1.74 0.03; C -3.38 1.02 -1.16; Si -1.92 1.13 3.02; Si -0.71 -3.69 0.18; Si -3.73 0.64 0.60; C 2.47 1.56 2.51; C 1.52 3.21 -1.71; O -0.72 -2.05 3.32; Si 1.16 1.01 3.67"}}, "cell 2": {"energy_above_the_free_gas_eV": {"r²SCAN+rVV10": -0.03, "rev-vdW-DF2": -0.05, "PBE0-D3(BJ)": -0.05, "r²SCAN": 0.0}, "r²SCAN+rVV10": {"zero-point_energy_above_the_free_gas's_eV": 0.01, "gas's_wavenumbers_per_cm": ["soft", "soft", 70], "nearest_contacts_Å": "He···H 2.76, He···H 3.09, He···O 3.23, He···H 3.24, He···O 3.30, He···H 3.42", "gas's_Bader_charge": -0.01, "from_its_centre_to_the_untouched_film's_nearest_atom_Å": 2.74, "film's_largest_move_Å": "H 0.04", "film's_strain_energy_eV": 0.0, "film's_bonds_changed": "none", "film's_atoms_within_4_Å_of_that_centre": "H -0.53 2.08 -1.74; H 1.43 -0.94 2.57; O 0.46 -2.79 -1.57; H 2.75 -0.11 1.72; O -2.50 -1.05 1.88; H -0.01 3.36 0.63; O -1.71 -1.73 -2.63; O -3.24 -1.47 -0.54; C 2.52 -0.93 2.41; H 2.33 -0.47 -2.73; O -1.29 0.75 3.35; O 2.28 -2.87 0.37; C -1.28 2.67 -2.27; O -3.06 0.47 -2.32; Si -3.10 -1.11 -2.09; Si -3.24 -2.11 0.93"}}, "cell 3": {"energy_above_the_free_gas_eV": {"r²SCAN+rVV10": -0.03, "rev-vdW-DF2": -0.05, "PBE0-D3(BJ)": -0.04, "r²SCAN": 0.0}, "r²SCAN+rVV10": {"zero-point_energy_above_the_free_gas's_eV": 0.01, "gas's_wavenumbers_per_cm": ["soft", "soft", 80], "nearest_contacts_Å": "He···H 3.10, He···H 3.13, He···O 3.15, He···O 3.26, He···O 3.30, He···O 3.34", "gas's_Bader_charge": -0.01, "from_its_centre_to_the_untouched_film's_nearest_atom_Å": 3.09, "film's_largest_move_Å": "H 0.09", "film's_strain_energy_eV": 0.0, "film's_bonds_changed": "none", "film's_atoms_within_4_Å_of_that_centre": "H 1.26 -1.92 2.09; H 2.57 -1.49 0.99; O -2.68 0.86 1.40; O 2.19 -0.19 -2.41; O -0.62 1.47 2.89; O 1.30 2.25 -2.10; H -2.61 -2.21 0.77; C 2.32 -1.71 2.03; O 0.11 3.57 -0.04; O 1.97 1.04 2.80; H -1.23 -1.53 2.99; Si 2.63 1.32 -2.06; O 3.28 1.48 -0.58; H -2.48 2.07 -1.85; Si -2.07 1.97 2.41"}}, "cell 4": {"energy_above_the_free_gas_eV": {"r²SCAN+rVV10": -0.04, "rev-vdW-DF2": -0.05, "PBE0-D3(BJ)": -0.05, "r²SCAN": 0.0}, "r²SCAN+rVV10": {"zero-point_energy_above_the_free_gas's_eV": 0.02, "gas's_wavenumbers_per_cm": ["soft", 80, 110], "nearest_contacts_Å": "He···O 2.99, He···O 3.07, He···O 3.17, He···O 3.18, He···H 3.25, He···O 3.36", "gas's_Bader_charge": -0.01, "from_its_centre_to_the_untouched_film's_nearest_atom_Å": 2.98, "film's_largest_move_Å": "O 0.02", "film's_strain_energy_eV": 0.0, "film's_bonds_changed": "none", "film's_atoms_within_4_Å_of_that_centre": "O -0.29 2.53 -1.57; O 1.79 -2.48 -0.30; O -1.67 -0.99 2.51; O -3.13 -0.42 0.38; H 2.68 0.85 1.63; O 2.22 2.38 -0.82; H 1.58 2.13 2.14; O -2.71 1.83 -1.00; Si 2.35 -2.03 -1.74; O -0.59 -3.54 0.00; O 3.17 -0.65 -1.56; Si 1.23 2.70 -2.04; O 1.14 -1.92 -2.83; Si -2.98 -1.44 1.64; Si -3.56 1.14 0.17; C 2.62 1.91 1.89; Si 0.95 -3.62 0.47; Si -1.80 3.11 -1.44; O -1.39 1.55 3.29; O 1.52 1.69 -3.27"}}, "cell 5": {"energy_above_the_free_gas_eV": {"r²SCAN+rVV10": -0.03, "rev-vdW-DF2": -0.05, "PBE0-D3(BJ)": -0.05, "r²SCAN": 0.0}, "r²SCAN+rVV10": {"zero-point_energy_above_the_free_gas's_eV": 0.01, "gas's_wavenumbers_per_cm": ["soft", "soft", 90], "nearest_contacts_Å": "He···H 2.79, He···H 2.81, He···H 2.93, He···H 3.01, He···O 3.28, He···O 3.30", "gas's_Bader_charge": -0.01, "from_its_centre_to_the_untouched_film's_nearest_atom_Å": 2.77, "film's_largest_move_Å": "H 0.03", "film's_strain_energy_eV": 0.0, "film's_bonds_changed": "none", "film's_atoms_within_4_Å_of_that_centre": "H 2.07 0.53 1.79; H -0.60 -2.09 -1.78; H -2.85 -0.67 0.23; H -2.00 -2.20 0.50; O -1.44 1.73 -2.39; O 1.11 3.10 0.20; C -2.87 -1.61 0.79; O -1.38 -0.68 3.01; O 1.11 2.37 -2.32; O 0.03 2.60 2.47; C 2.60 1.47 2.00; Si -0.05 1.73 -3.22; Si 1.46 2.89 1.77; O 0.33 0.24 -3.68; C -0.38 -2.41 -2.80; O 2.27 -1.30 -2.81; Si 0.84 -1.30 -3.60; H 3.44 1.54 1.30"}}}, "run_times": ["r²SCAN+rVV10 relaxation and vibrations of the free gas, in VASP (1 atoms): 45 s on 16 vCPUs (AMD EPYC).", "single points in r²SCAN+rVV10, then rev-vdW-DF2, then r²SCAN, then PBE0-D3(BJ), in VASP, 16 runs (1 to 126 atoms): 185 to 1,964 s each on 16 vCPUs (AMD EPYC, Intel Xeon).", "r²SCAN+rVV10 relaxation of the film alone, in VASP, 5 runs (125 atoms): 247 to 496 s each on 16 vCPUs (AMD EPYC, Intel Xeon).", "the search for sites and paths with the learned potential PET-MAD-S 1.6, 5 runs (126 atoms): 868 to 3,494 s each on 16 vCPUs (AMD EPYC, Intel Xeon).", "r²SCAN+rVV10 relaxation of the gas at a site, in VASP, 20 runs (126 atoms): 128 to 476 s each on 16 vCPUs (AMD EPYC, Intel Xeon).", "r²SCAN+rVV10 search for the saddle at a top, in VASP, 40 runs (126 atoms): 263 to 1,315 s each on 16 vCPUs (AMD EPYC, Intel Xeon).", "r²SCAN+rVV10 relaxations from both sides of the highest top, in VASP, 5 runs (126 atoms): 992 to 1,623 s each on 16 vCPUs (AMD EPYC, Intel Xeon).", "single points in r²SCAN+rVV10, in VASP, 10 runs (125 atoms): 234 to 609 s each on 16 vCPUs (AMD EPYC, Intel Xeon).", "r²SCAN+rVV10 vibrations of the gas in the held film, in VASP, 10 runs (126 atoms): 281 to 485 s each on 16 vCPUs (AMD EPYC)."]}